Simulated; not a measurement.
{"formula": "Sr3V5O12", "space_group": "I4_1/acd", "property": "refractive index and optical absorption", "method": {"name": "r²SCAN+U by independent particles, moved to HSE06's gap, without excitons, local fields, phonons or spin–orbit coupling", "program": "dft", "known_error": "We have no test on magnets, and in our tests on 54 other crystals with direct gaps over 1.2 eV, it missed the refractive index measured below the gap by 3% on average."}, "notes": ["HSE06 can hold up moments and open a false gap in a compound that is really a metal, as many with one d electron or a mixed valence are.", "The onsets share the error of HSE06's gap. In our tests on seven magnetic oxides of Ti or V, HSE06's gap was 0.9 to 2.2 eV wider than the measured one.", "The remaining notes are on the crystal's structure and ground state.", "In our tests on oxides, the gap in r²SCAN with a U missed measured ones by 0.5 eV on average, and was about as often too wide as too narrow.", "r²SCAN+U can choose the wrong magnetic order, or give one to a crystal that really has none.", "With a U, an order of the d orbitals can distort a crystal far more than it really does."], "caution": "Some of these results are doubtful; see the notes after them.", "structure": {"origin_choice": 2, "cell": {"a": 12.717, "c": 12.748}, "sites": [["Sr", "8b", 0, 0.25, 0.125], ["Sr", "16e", 0.1243, 0, 0.25], ["V", "8a", 0, 0.25, 0.375], ["V", "16c", 0, 0, 0], ["V", "16e", 0.3753, 0, 0.25], ["O", "32g", 0.0367, 0.0473, 0.6522], ["O", "32g", 0.0458, 0.1498, 0.9636], ["O", "32g", 0.148, 0.0356, 0.4581]], "relaxed_in": "r²SCAN+U (U = 1 eV on V)", "starting_structure": "a calculated one from the Alexandria database"}, "values": {"refractive_index_at_long_wavelengths": 2.37, "electronic_permittivity": 5.61, "refractive_index_at_589_nm": 3.89, "refractive_index_at_589_nm_by_polarisation": {"across c": 4.41, "along c": 2.53}, "abbe_number": null, "onset_of_direct_absorption_at_1_per_μm_eV": 2.05, "onset_above_band_gap_eV": 0.01, "onset_of_direct_absorption_at_10_per_μm_eV": 2.1, "direct_absorption_at_589_nm_per_μm": 11, "efficiency_of_an_ideal_solar_cell_0.5_μm_thick_by_direct_absorption_percent": 21.6}, "ground_state": {"method": "r²SCAN+U", "program": "dft", "energy_above_hull_meV_per_atom": 32, "magnetic_order": "ferromagnetic"}, "notes_on_the_results": {"notes": ["Every transition is moved up by 1.63 eV, which makes the least direct gap 2.05 eV, as in HSE06. That is also its band gap, to within 0.02 eV.", "The transition across r²SCAN+U's least direct gap, at Γ, is weak: its Kane energy 2|p|²/m is 0.10 eV, as a mean over polarisations (0.15 across c and 0.00 along c). Several states lie at each end, and the Kane energy is summed over those at one end. No transition at that point up to 3.0 eV higher has a mean Kane energy of 1 eV. But absorption is strong just above that gap, so the transition across the least direct gap doesn't describe the edge.", "The polarisations' onsets lie close together: their spread, from where one reaches 1 per μm to where all do, is 0.03 eV.", "Up to 9 eV, the mean ε₂, smoothed by 0.1 eV, has 5 peaks, of which the lowest in energy and the most prominent are 10 at 2.3 eV, 2.8 at 3.0 eV, 3.2 at 3.5 eV and 1.4 at 4.6 eV.", "Light of 589 nm lies above the direct gap, so the index there is the real part of a complex one, which we haven't tested and which can change fast with the wavelength. The mean index doesn't rise from 656 nm to 486, where it is 2.95 and 1.64, so it has no Abbe number.", "Sunlight (AM1.5G) offers 13.8 mA/cm² above the band gap of 2.04 eV, of which a film 500 nm thick on a mirror, with no reflection at its front, absorbs 13.5. With only the radiative loss of a perfect absorber with that gap, a film's efficiency would be 21.6%. That is as uncertain as the absorption near the edge.", "The shift exceeds the gap that it corrects, so the strength of the absorption near the edge is uncertain. Where that absorption is strong, the index is uncertain too, even at long wavelengths. In a magnet one shift for all transitions is crude, and those within an ion's own shell, which colour many such crystals, are missing.", "The remaining notes are on the crystal's structure and ground state.", "The crystal's structure is within 0.1 Å of space group Ia-3d.", "The crystal's relaxation began in space group Ia-3d with 80 atoms in the primitive cell, and didn't keep that symmetry."]}, "run_times": {"this_property": ["HSE06 single point with band energies (80 atoms, 4 k-points, bands at 1 k-point, spin-polarised): 2.9 min on 32 vCPUs (Intel Xeon).", "r²SCAN+U single point with independent-particle optics (80 atoms, 45 k-points, 385 empty bands, k·p interpolation between the k-points, spin-polarised): 57 min on 32 vCPUs (AMD EPYC).", "r²SCAN+U single point with independent-particle optics (80 atoms, 45 k-points, 1 k-point for the optics, 250 empty bands, spin-polarised): 7.9 min on 16 vCPUs (AMD EPYC).", "Together these used 34 vCPU-hours."]}}